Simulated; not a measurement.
{"formula": "Y2MgIr3Si4", "space_group": "P-4m2", "property": "electric field gradients and quadrupole couplings", "method": {"name": "r²SCAN", "program": "dft", "known_error": "These runs use's own PAW data, which differ from the ground state's."}, "notes": ["The gradients are for atoms at rest. Vzz is the tensor's principal value of largest size. A coupling is the size of eQVzz/h, for the isotope's tabulated quadrupole moment Q (Stone, IAEA, INDC(NDS)-0833, 2021). A site's number counts its element's sites in the structure's order.", "Spin–orbit coupling is left out, which can move the gradients at and beside Ir. In our tests it moved some heavy elements' by next to nothing, and Bi's in Bi₂Se₃ by over half."], "caution": "Some of these results are doubtful; see the notes after them.", "values": {"sites": {"Y": {"Vzz_1e21_V_per_m2": 3.89, "asymmetry": 0.3}, "Mg": {"Vzz_1e21_V_per_m2": 0.8, "asymmetry": 0.0, "isotope": "25Mg", "quadrupole_coupling_size_MHz": 3.85, "highest_NQR_line_MHz": 1.15}, "Ir1": {"Vzz_1e21_V_per_m2": -9.73, "asymmetry": 0.0, "Vzz_axis": "along c", "isotope": "191Ir", "quadrupole_coupling_size_MHz": 192, "highest_NQR_line_MHz": 96.0}, "Ir2": {"Vzz_1e21_V_per_m2": 2.5, "asymmetry": 0.6, "Vzz_axis": "along c (towards a neighbouring Si)", "isotope": "191Ir", "quadrupole_coupling_size_MHz": 49.3, "highest_NQR_line_MHz": 26.1}, "Si1": {"Vzz_1e21_V_per_m2": -1.3, "asymmetry": 0.0}, "Si2": {"Vzz_1e21_V_per_m2": -1.32, "asymmetry": 0.0}, "Si3": {"Vzz_1e21_V_per_m2": -1.03, "asymmetry": 0.4}}}, "structure": {"cell": {"a": 4.109, "c": 10.194}, "sites": [["Y", "2g", 0, 0.5, 0.2603], ["Mg", "1a", 0, 0, 0], ["Ir", "1b", 0.5, 0.5, 0], ["Ir", "2g", 0, 0.5, 0.6221], ["Si", "1c", 0.5, 0.5, 0.5], ["Si", "1d", 0, 0, 0.5], ["Si", "2g", 0, 0.5, 0.8529]], "relaxed_in": "r²SCAN", "starting_structure": "a calculated one from the Alexandria database"}, "ground_state": {"method": "r²SCAN", "program": "dft", "energy_above_hull_meV_per_atom": 72, "magnetic_order": "none"}, "notes_on_the_results": {"notes": ["By Löwdin's projections in the DFT code, Ir1's d orbitals hold 8.22 electrons, and dxy + dx²−y² − (dxz + dyz)/2 − dz² is +0.05, with z along the axis of Vzz; Ir2's d orbitals hold 8.17 electrons, and dxy + dx²−y² − (dxz + dyz)/2 − dz² is −0.01, with z along the axis of Vzz. These counts move charge from anions to cations, so they compare only between sites with like neighbours, and to about 0.03 electron. A positive imbalance makes Vzz more positive, but uneven p orbitals, which aren't counted, often outweigh it.", "The gradient at Ir1 and Ir2 is less sure than the known error says.", "At Y, Mg, Si1, Si2 and Si3, a coarser mesh of k-points may change the gradient by up to a quarter, or by 0.04 × 10²¹ V/m² where it is small."]}, "run_times": {"this_property": ["r²SCAN single point with electric field gradients (10 atoms, 2,312 k-points): 54 s on 4 vCPUs (Intel Xeon).", "r²SCAN single point with electric field gradients on a coarser k-mesh as a check (10 atoms, 1,152 k-points): 2.0 min on 4 vCPUs (Intel Xeon).", "r²SCAN single point (10 atoms, 576 k-points): 37 s on 4 vCPUs (AMD EPYC).", "Together these used 14 vCPU-minutes."]}}